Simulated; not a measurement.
{"formula": "Sr2Al3Si4", "space_group": "Cmce", "property": "relaxed structure and formation energy", "method": {"name": "r²SCAN", "program": "dft", "known_error": "On alloys and other crystals with few anions or none in our tests, it missed measured formation enthalpies by 0.05 eV per atom and volumes by 1.5% on average. Its competing phases and elements may have used any of our builds. Put on one zero, their energies agreed within 0.13 meV per atom in nine of ten, but about one magnetic run in fifty ended in another state."}, "notes": ["A learned potential took the relaxation's first steps, and DFT finished it. No distortion of lower symmetry was looked for, except any that an order of spins or orbitals brings, so the crystal may be unstable against one.", "The hull is built from a list of measured and predicted phases of these elements, in the same method. Most of those were relaxed by a learned potential and then loosely by DFT, which in a few left the potential's cell as it was.", "The states at the Fermi level are averaged over about 0.1 eV.", "A label such as Al1 counts that element's sites, in the structure's order.", "The formation energy is relative to fcc Sr (ferromagnetic in r²SCAN, unlike the real metal; the moments lower that metal by about 8 meV per Sr atom), fcc Al and diamond Si.", "Our list of phases has no other structure of this formula, so none was compared."], "values": {"formation_energy_eV_per_atom": -0.212, "energy_above_hull_meV_per_atom": 156, "cohesive_energy_eV_per_atom": 3.88, "band_gap_eV": 0.0, "states_at_fermi_level_per_eV_per_atom": 0.34, "unenhanced_sommerfeld_coefficient_mJ_per_K2_per_mol_of_atoms": 0.81, "density_g_per_cm3": 3.36, "volume_Å3_per_atom": 20.21, "magnetic_order": "none", "dimensions_of_bonding": 3, "is_polar": false, "nearest_neighbours_Å": {"Al–Si": 2.5, "Sr–Si": 3.13}, "neighbours": {"Sr": "8 Si at 3.13 to 3.27 Å, 7 Al at 3.31 to 3.67 Å and 1 Sr at 3.71 Å", "Al1": "6 Si (4 at 2.62 and 2 at 2.96 Å) and 6 Sr (4 at 3.51 and 2 at 3.67 Å)", "Al2": "5 Si (1 at 2.50, 2 at 2.63 and 2 at 2.79 Å), 2 Al at 2.98 Å and 4 Sr (2 at 3.31 and 2 at 3.47 Å)", "Si1": "3 Al (1 at 2.50 and 2 at 2.62 Å), 2 Si at 2.98 Å and 4 Sr (2 at 3.17 and 2 at 3.24 Å)", "Si2": "5 Al (2 at 2.63, 2 at 2.79 and 1 at 2.96 Å) and 4 Sr (1 at 3.13, 2 at 3.24 and 1 at 3.27 Å)"}, "lowest_mixture_of_other_formulas": [{"formula": "SrAl2Si2", "space_group": "P-3m1", "share_of_atoms": 0.833, "formation_energy_eV_per_atom": -0.357, "structure_is_from": "the Materials Project"}, {"formula": "SrSi2", "space_group": "P4_132", "share_of_atoms": 0.167, "formation_energy_eV_per_atom": -0.424, "structure_is_from": "the Materials Project"}], "energy_above_that_mixture_meV_per_atom": 156}, "structure": {"cell": {"a": 5.957, "b": 15.501, "c": 7.879}, "sites": [["Sr", "8f", 0, 0.1108, 0.4113], ["Al", "4a", 0, 0, 0], ["Al", "8e", 0.25, 0.2828, 0.25], ["Si", "8e", 0.25, 0.4441, 0.25], ["Si", "8f", 0, 0.1893, 0.0447]], "relaxed_in": "r²SCAN", "before_relaxation": {"source": "a calculated one from the Alexandria database", "space_group": "Cmce", "cell": {"a": 5.938, "b": 15.546, "c": 7.903}, "sites": [["Sr", "8f", 0, 0.1113, 0.4115], ["Al", "4a", 0, 0, 0], ["Al", "8e", 0.25, 0.2823, 0.25], ["Si", "8e", 0.25, 0.4443, 0.25], ["Si", "8f", 0, 0.1882, 0.043]]}}, "notes_on_the_results": {"notes": ["No moments survive from a start with parallel spins."]}, "run_times": {"relaxation_and_ground_state": ["The learned potential PET-MAD, first guess at the structure, which DFT may not use (18 atoms): 12 s on 4 vCPUs (AMD EPYC).", "r²SCAN single point, 2 runs (18 atoms): 15 s (24 k-points, spin-polarised) and 20 s (96 k-points, light settings) on 4 vCPUs (Intel Xeon).", "r²SCAN single point, 2 runs (18 atoms): 7 s (96 k-points, spin-polarised, light settings) and 8 s (300 k-points) on 16 vCPUs (AMD EPYC).", "r²SCAN relaxation (18 atoms, 120 k-points, 5 steps): 9 s on 16 vCPUs (AMD EPYC).", "r²SCAN single point with band energies (18 atoms, 120 k-points, bands at 136 k-points): 13 s on 16 vCPUs (Intel Xeon).", "Together these used 13 vCPU-minutes."]}}